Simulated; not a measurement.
{"formula": "Y2MnSe4", "space_group": "Fd-3m", "property": "surface energy and band edges", "of": {"face": "(1 1 1)", "termination": "half a plane of Y, with Mn at 0.83 Å beneath it as cut"}, "method": {"name": "r²SCAN+rVV10 on a slab, with HSE06 for the band edges that are marked so", "program": "dft", "known_error": "Magnets with a gap are untested, and on ten faces of other crystals ionisation energies were on average 0.8 eV too low in r²SCAN and 0.4 eV off in HSE06, and up to 1.7 and 1.1 too low."}, "notes": ["The slab was started in the crystal's magnetic order, and no other was tried at the face.", "The band edges are the crystal's own, and leave out the face's states in the gap.", "The moments are sizes, for each element's outermost atoms, however deep those lie. Each is within a sphere whose radius is about 0.4 of its atom's shortest bond, so a change in that bond at the face changes the value by that alone.", "The cut leaves half of one plane on each side, and a face that ends in a whole plane can have very different values.", "The cut breaks 5.2 Y–Se (2.85 Å) and 3.5 Mn–Se (2.56 Å) bonds per nm², for the two new faces together.", "The slab's atoms weren't shaken in DFT, so any distortion that orders the orbitals at the face may have been missed. In our tests with a U on six faces whose ions have a choice of orbitals, shaking lowered two surface energies, by 12 and 23%.", "The slab is bare and stoichiometric. A learned potential (PET-OMat) chose its cut and starting positions, from which r²SCAN+rVV10 relaxed it, with its middle held. A reconstruction may have been missed.", "The remaining notes are on the crystal's structure and ground state.", "Without a U, the gap in r²SCAN+rVV10 of a compound with moments on an open d shell can be several times too narrow.", "r²SCAN+rVV10 can choose the wrong magnetic order, or give one to a crystal that really has none."], "caution": "Some of these results are doubtful; see the notes after them.", "values": {"surface_energy_J_per_m2": 0.79, "ionisation_energy_eV": 5.02, "electron_affinity_eV": 3.51, "ionisation_energy_hse06_eV": 5.37, "electron_affinity_hse06_eV": 3.35, "gap_at_face_eV": 1.06, "filled_surface_states_above_valence_top_eV": 0.45, "tensile_surface_stress_averaged_over_directions_N_per_m": 0.2, "outer_atoms_move_out_from_slab_middle_A": {"Y": -0.41}, "moment_within_spheres_of_topmost_atoms_μB": {"Mn": 4.25}, "their_moment_within_spheres_in_the_crystal_μB": {"Mn": 4.34}}, "structure": {"origin_choice": 2, "cell": {"a": 11.53}, "sites": [["Y", "16c", 0, 0, 0], ["Mn", "8b", 0.375, 0.375, 0.375], ["Se", "32e", 0.247, 0.247, 0.247]], "relaxed_in": "r²SCAN+rVV10", "starting_structure": "a calculated one, made by putting other elements into a structure from the Materials Project or the Crystallography Open Database and relaxing it with the learned potential PET-OMat", "slab": {"atoms": 84, "thickness_A": 20.0, "surface_cell": {"a": 8.15, "b": 14.12, "gamma": 90.0}}}, "ground_state": {"method": "r²SCAN+rVV10", "program": "dft", "energy_above_hull_meV_per_atom": 20, "magnetic_order": "antiferromagnetic"}, "notes_on_the_results": {"notes": ["Relaxing moves Mn atoms by up to 1.8 Å, so the values are of a face that has rearranged, and may no longer end as it was cut."]}, "run_times": {"this_property": ["The learned potential PET-OMat, first guess at the structure, which DFT may not use (28 atoms): 8 s on 4 vCPUs (AMD EPYC).", "The learned potential PET-OMat, screening and relaxations of candidate slabs, 4 runs: from 77 s (at most 96 atoms, 1 face) to 4.4 min (at most 96 atoms, 7 faces) on 16 vCPUs (AMD EPYC), summing to 10 min.", "r²SCAN+rVV10 single point, 19 runs (spin-polarised): from 12 s (28 atoms, 18 k-points) to 17 min (84 atoms, 35 k-points, cell with vacuum) on 16 vCPUs (AMD EPYC), summing to 65 min.", "r²SCAN+rVV10 relaxation in a fixed cell, 6 runs (spin-polarised, cell with vacuum): from 1.7 min (56 atoms, 2 k-points, 7 steps) to 5.5 min (112 atoms, 2 k-points, 7 steps) on 16 vCPUs (AMD EPYC), summing to 20 min.", "r²SCAN+rVV10 single point with band energies, 4 runs (spin-polarised): from 17 s (28 atoms, 18 k-points, bands at 1 k-point) to 16 min (112 atoms, 6 k-points, bands at 17 k-points, cell with vacuum) on 16 vCPUs (AMD EPYC), summing to 31 min.", "HSE06 single point (28 atoms, 8 k-points, spin-polarised): 38 s on 32 vCPUs (AMD EPYC).", "HSE06 single point, 3 runs (56 atoms, spin-polarised, cell with vacuum): from 3.6 min (2 k-points) to 6.4 min (4 k-points) on 16 vCPUs (AMD EPYC), summing to 14 min.", "Together these used 38 vCPU-hours.", "These runs were for 4 cuts of its faces together."]}}